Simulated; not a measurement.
{"formula": "CaV4O8", "space_group": "C2/m", "property": "electric field gradients and quadrupole couplings", "method": {"name": "r²SCAN+U (U = 1 eV on V)", "program": "dft", "known_error": "In our tests on 74 crystals, none a known magnet or with a U, 83 quadrupole couplings lay typically 10% from the measured ones, but small ones can be far off, and in four salts with nearly degenerate d orbitals Fe's Mössbauer splittings were mostly 1.6 to 3 times too large."}, "notes": ["The gradients are for atoms at rest. Vzz is the tensor's principal value of largest size. A coupling is the size of eQVzz/h, for the isotope's tabulated quadrupole moment Q (Stone, IAEA, INDC(NDS)-0833, 2021). A site's number counts its element's sites in the structure's order.", "The gradients are those of the magnetic state, whose order, uneven filling of the orbitals or slight distortion can give a site a gradient or an asymmetry that the structure's symmetry forbids. Where it makes a site's atoms differ, the largest is given. An NQR line leaves out the hyperfine field of that order, which would split it.", "The remaining notes are on the crystal's structure and ground state.", "r²SCAN+U can choose the wrong magnetic order, or give one to a crystal that really has none.", "With a U, an order of the d orbitals can distort a crystal far more than it really does."], "caution": "Some of these results are doubtful; see the notes after them.", "values": {"sites": {"Ca": {"Vzz_1e21_V_per_m2": -3.55, "asymmetry": 0.19, "isotope": "43Ca", "quadrupole_coupling_size_MHz": 3.5, "highest_NQR_line_MHz": 0.748}, "V1": {"Vzz_1e21_V_per_m2": -2.39, "asymmetry": 0.99, "isotope": "51V", "quadrupole_coupling_size_MHz": 3.0, "highest_NQR_line_MHz": 0.576}, "V2": {"Vzz_1e21_V_per_m2": 6.63, "asymmetry": 0.71, "Vzz_axis": "at 66° to its shortest bond (to O)", "isotope": "51V", "quadrupole_coupling_size_MHz": 8.34, "highest_NQR_line_MHz": 1.69}, "V3": {"Vzz_1e21_V_per_m2": 5.09, "asymmetry": 0.77, "Vzz_axis": "at 28° to its shortest bond (to O)", "isotope": "51V", "quadrupole_coupling_size_MHz": 6.4, "highest_NQR_line_MHz": 1.29}, "O1": {"Vzz_1e21_V_per_m2": 0.84, "asymmetry": 0.95, "isotope": "17O", "quadrupole_coupling_size_MHz": 0.522, "highest_NQR_line_MHz": 0.139}, "O2": {"Vzz_1e21_V_per_m2": 1.81, "asymmetry": 0.77, "isotope": "17O", "quadrupole_coupling_size_MHz": 1.12, "highest_NQR_line_MHz": 0.307}, "O3": {"Vzz_1e21_V_per_m2": -1.25, "asymmetry": 0.86, "isotope": "17O", "quadrupole_coupling_size_MHz": 0.771, "highest_NQR_line_MHz": 0.209}}}, "structure": {"cell": {"a": 9.873, "b": 6.005, "c": 6.462, "beta": 120.44}, "sites": [["Ca", "2a", 0, 0, 0], ["V", "2c", 0, 0, 0.5], ["V", "2d", 0, 0.5, 0.5], ["V", "4f", 0.25, 0.25, 0.5], ["O", "4i", 0.2202, 0, 0.6765], ["O", "4i", 0.2678, 0, 0.3154], ["O", "8j", 0.0249, 0.2443, 0.3122]], "relaxed_in": "r²SCAN+U (U = 1 eV on V)", "starting_structure": "a calculated one from the Materials Project"}, "ground_state": {"method": "r²SCAN+U", "program": "dft", "energy_above_hull_meV_per_atom": 112, "magnetic_order": "ferromagnetic", "kind_of_order_is_decided_in_this_method": false}, "notes_on_the_results": {"notes": ["By Löwdin's projections, V1's d orbitals hold 3.24 electrons, and dxy + dx²−y² − (dxz + dyz)/2 − dz² is −0.26, with z along the axis of Vzz; V2's d orbitals hold 3.27 electrons, and dxy + dx²−y² − (dxz + dyz)/2 − dz² is +0.34, with z along the axis of Vzz; V3's d orbitals hold 3.25 electrons, and dxy + dx²−y² − (dxz + dyz)/2 − dz² is +0.40, with z along the axis of Vzz. These counts move charge from anions to cations, so they compare only between sites with like neighbours, and to about 0.03 electron. A positive imbalance makes Vzz more positive, but uneven p orbitals, which aren't counted, often outweigh it.", "At Ca, O1, O2 and O3, a coarser mesh of k-points may change the gradient by up to a quarter, or by 0.04 × 10²¹ V/m² where it is small.", "Where the asymmetry is near 1, Vzz's sign and axis say little.", "The remaining notes are on the crystal's structure and ground state.", "The crystal's relaxation began in space group R-3m with 13 atoms in the primitive cell, and didn't keep that symmetry.", "Another structure of this formula, one from the Materials Project in space group Cm, lies 16 meV per atom below the crystal.", "The magnetic order is undecided, since the lowest states are too close to rank with confidence.", "The electrons with a U may settle in several states, and this is the lowest that a search found in this cell.", "The crystal comes out as a metal with its U, which suits insulators: a U favours moments, and an order of charges or orbitals that would open a gap can be missed."]}, "run_times": {"this_property": ["r²SCAN+U single point with electric field gradients, 2 runs (13 atoms, spin-polarised): 52 s (576 k-points) and 98 s (1,152 k-points) on 16 vCPUs (AMD EPYC).", "r²SCAN+U single point (13 atoms, 576 k-points, spin-polarised): 74 s on 16 vCPUs (AMD EPYC).", "Together these used 60 vCPU-minutes."]}}